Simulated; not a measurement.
{"formula": "Cr2S3", "space_group": "R-3", "property": "electronic permittivity and Born charges", "method": {"name": "HSE06 perturbation theory, with the ions held, on the structure from r²SCAN, in its magnetic order", "program": "dft", "known_error": "In our tests of HSE06 on 15 magnetic insulators, beside four in which it gave no value or didn't finish, the electronic permittivity was typically 6% from the measured one, and no crystal's mean error was much over 10%, except in two compounds of Eu, whose values were 20 and 51% too high."}, "notes": ["The indices and the reflectance, at normal incidence, hold well below the gap and above the vibrations, and the polarisability is by Clausius and Mossotti's relation. A single permittivity is a mean over directions, and the single index and the reflectance follow from the mean electronic permittivity. The principal indices are listed lowest first, and the birefringence is their spread.", "Tensors have x along a and y in the plane of a and b, and a Born tensor is that of the atom at its site's listed position, with a row for each direction of the field. An element's sites are numbered in the structure's order.", "The structure's stability wasn't tested in HSE06.", "The remaining notes are on the crystal's structure and ground state.", "r²SCAN can choose the wrong magnetic order, or give one to a crystal that really has none."], "caution": "Some of these results are doubtful; see the notes after them.", "values": {"electronic_permittivity": 9.38, "refractive_index": 3.06, "principal_refractive_indices": [3.007, 3.091, 3.091], "birefringence": 0.084, "reflectance_below_the_gap": 0.258, "electronic_polarisability_Å3_per_formula_unit": 15.1, "electronic_permittivity_tensor": [[9.55, 0, 0], [0, 9.55, 0], [0, 0, 9.04]], "born_charges_e": [{"site": "Cr1", "mean": 3.07, "tensor": [[2.03, 0.04, 0], [-0.04, 2.03, 0], [0, 0, 5.13]]}, {"site": "Cr2", "mean": 2.45, "tensor": [[3.02, -0.87, 0], [0.87, 3.02, 0], [0, 0, 1.31]]}, {"site": "Cr3", "mean": 2.32, "tensor": [[2.73, 0.35, 0], [-0.35, 2.73, 0], [0, 0, 1.5]]}, {"site": "S", "mean": -1.69, "tensor": [[-1.43, 0.5, 0.33], [0.46, -2.08, -0.52], [0.35, -0.7, -1.58]]}]}, "structure": {"cell": {"a": 5.957, "c": 16.807}, "sites": [["Cr", "3a", 0, 0, 0], ["Cr", "3b", 0, 0, 0.5], ["Cr", "6c", 0, 0, 0.1735], ["S", "18f", 0.0058, 0.3247, 0.0867]], "relaxed_in": "r²SCAN", "starting_structure": "a calculated one from the Materials Project"}, "ground_state": {"method": "r²SCAN", "program": "dft", "energy_above_hull_meV_per_atom": 0, "magnetic_order": "ferrimagnetic", "kind_of_order_is_decided_in_this_method": false}, "notes_on_the_results": {"notes": ["Where the gap without exact exchange is narrow or closed, as it is here, HSE06's electronic permittivity can be far off.", "The remaining notes are on the crystal's structure and ground state.", "The magnetic order is undecided, since the runs disagree on how the lowest states rank. Its opposed Cr moments are equal, as in an antiferromagnet, and it counts as ferrimagnetic only because no symmetry relates their sites.", "Against the structure on which the magnetic orders were first compared, the lowest one's relaxation strains the crystal by up to 1.1% and shifts atoms by up to 0.08 Å.", "Without a U, the gap in r²SCAN of a compound with moments on an open d shell can be several times too narrow."]}, "run_times": {"this_property": ["HSE06 single point (10 atoms, 4×4×4 k-mesh, spin-polarised): 81 s on 16 vCPUs (Intel Xeon).", "HSE06 DFPT permittivity and Born charges with their ground state (10 atoms, 4×4×4 k-mesh, 4×4×4 k-mesh for the field's response in a reduced basis, 2×2×2 k-mesh for the exact exchange in that response, spin-polarised): 22 min on 32 vCPUs (AMD EPYC).", "Together these used 12 vCPU-hours."]}}